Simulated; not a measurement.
{"formula": "AgZnPO4", "space_group": "P2_1/c", "property": "point defect", "of": {"defect": "interstitial Zn"}, "method": {"name": "HSE06 supercell at one k-point, with the atoms held where r²SCAN left them after a search in PBEsol, and corrected for its size", "program": "VASP 6.6.1, with our DFT code for the band gap and the permittivities, and pydefect 0.10.1 for the correction"}, "notes": ["Charges from +2 to 0 were calculated, in a supercell of 112 atoms whose images lie 12.5 Å apart. There, at one mean-value k-point, away from Γ, VASP relaxed seven defect structures with PBEsol, and then, with r²SCAN, the best at each charge that the defect held. A relaxation stops, often at its first step in the second functional, once it is predicted to gain under 4 meV more in the first or 8 meV in the second, and that gain is counted. One that runs out of steps may have up to 50 meV left. The size correction (after Kumagai and Oba) uses a static permittivity of 5.9 to 7.4 by axis.", "Each charge's spin was chosen at a k-point that splits degenerate levels, and in PBEsol unless another came close there, so a higher one may be the true one. Only its likeliest places were calculated, so a lower one may have been missed. Only the nearest neighbours are listed, so longer bonds may be left out.", "The remaining notes are on the crystal's structure and ground state.", "r²SCAN puts Cu's and Ag's filled d levels too high, so such a compound's gap is typically 0.8 to 1.5 eV too narrow, and can close."], "caution": "Some of these results are doubtful; see the notes after them.", "structure": {"cell": {"a": 5.119, "b": 10.447, "c": 8.871, "beta": 124.08}, "sites": [["Ag", "4e", 0.1705, 0.1058, 0.4843], ["Zn", "4e", 0.3429, 0.6579, 0.5262], ["P", "4e", 0.3853, 0.1059, 0.2066], ["O", "4e", 0.0709, 0.1221, 0.1905], ["O", "4e", 0.3509, 0.671, 0.1155], ["O", "4e", 0.351, 0.1645, 0.0377], ["O", "4e", 0.4771, 0.5371, 0.7237]], "relaxed_in": "r²SCAN", "starting_structure": "a measured one from the Crystallography Open Database"}, "values": {"host_band_gap_eV": 3.59, "stable_charges": [2, 1, 0], "further_charges_may_be_stable": true, "transition_levels": [{"charges": "+2/+1", "above_valence_band_eV": 2.01, "below_conduction_band_eV": 1.58}, {"charges": "+1/0", "above_valence_band_eV": 2.12, "below_conduction_band_eV": 1.48}]}, "ground_state": {"method": "r²SCAN", "program": "our DFT code", "energy_above_hull_meV_per_atom": 0, "magnetic_order": "none"}, "notes_on_the_results": {"notes": ["VASP then ran HSE06 on three of the defect's structures and on the perfect cell, with the atoms held. Those are the states that were stable in r²SCAN or might become so, and the hybrid hasn't tested any other charge. The valence-band top is the perfect cell's highest level, moved by r²SCAN's step from its k-point to the true top, and the gap of 3.6 eV is HSE06's by our DFT code.", "As the Fermi level rises through the gap, the defect's charge goes from +2 to +1, then 0. (+2/+1) lies 2.01 eV above the valence-band top and 1.58 eV below the conduction-band bottom. (+1/0) lies 2.12 eV above the valence-band top and 1.48 eV below the conduction-band bottom. No negative state was found to be stable in the gap.", "Counting from the valence-band top, the study from r²SCAN's energies, in the same gap, has (+2/+1) at 1.88 eV; (+1/0) at 2.02 eV.", "At a charge of +2, it has 5 O at 2.07 to 2.20 Å. At a charge of +1, with one unpaired electron and 51% of the atoms' spin on one Zn and one Ag, it has 3 O at 2.04 to 2.30 Å. At a charge of 0, it has 3 O at 2.23 to 2.62 Å and 2 Ag at 2.55 to 2.72 Å.", "No run was made at a negative charge, since the search stops where PBEsol shows no level of the defect's own for more electrons, so such a state isn't ruled out.", "The charge +1 is stable by only 0.06 eV, which is within this method's error, so it may not be stable at all. HSE06 often makes so wide a gap too narrow, by a few tenths of an eV or, in the widest, by over 2 eV, so levels may lie further from one edge or both than is given, and one just inside the true gap may be missed.", "The remaining notes are on the crystal's structure and ground state.", "An estimate puts this formula's other structure higher. It rests on a stored DFT result in our DFT code's r²SCAN+rVV10, shifted by a fit to the scale of our DFT code's r²SCAN. Only the shift depends on a structure that a learned potential relaxed."], "on_the_method": {"known_error": "This sort of defect wasn't checked systematically, but donors' levels deeper than 0.1 eV were 0.3 eV from measured ones on average, and anion vacancies' 0.5 eV."}}, "run_times": {"this_property": ["Our DFT code, r²SCAN single point (28 atoms, 36 k-points): 16 s on 4 vCPUs (Intel Xeon Platinum 8488C).", "Our DFT code, HSE06 single point with band energies (28 atoms, 45 k-points, bands at 3 k-points): 7.2 min on 16 vCPUs (Intel Xeon).", "Our DFT code, r²SCAN single point with band energies (28 atoms, 72 k-points, bands at 4 k-points): 6 s on 16 vCPUs (AMD EPYC).", "Our DFT code, r²SCAN DFPT Γ-point phonons, permittivity and Born charges with their ground state (28 atoms, 54 k-points, further k-points of its own for the field's response): 3.5 min on 16 vCPUs (AMD EPYC).", "pydefect, finite-size charge corrections, 9 runs: 2 to 4 s each on 4 vCPUs, summing to 25 s.", "Its runs, timed or not, include those on the perfect crystal, and the semilocal search for the defect's structures."]}}